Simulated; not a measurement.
{"formula": "C12H24MnN10O10", "space_group": "P-1", "property": "band gap and magnetic moments under pressure", "method": {"name": "r²SCAN+rVV10, from cells of slightly less and more volume with the shape and atoms relaxed, at 0 K", "program": "dft", "known_error": "In our tests of r²SCAN on nine mostly stiff crystals without moments, the gap's dE/d ln V was on average 1.0 eV from the measured one and its dE/dP 7 meV per GPa, though a soft crystal's error per GPa can be many times that, and those tests say nothing of a magnet's slopes."}, "notes": ["Its molecules, chains or layers are only weakly bound to one another, so the modulus, and any slope per GPa, is rough.", "The remaining notes are on the crystal's structure and ground state.", "Without a U, the gap in r²SCAN+rVV10 of a compound with moments on an open d shell can be several times too narrow.", "r²SCAN+rVV10 can choose the wrong magnetic order, or give one to a crystal that really has none."], "caution": "The crystal's structure or ground state is in some doubt; see the notes after the results.", "structure": {"cell": {"a": 7.588, "b": 7.551, "c": 9.66, "alpha": 77.11, "beta": 82.38, "gamma": 66.09}, "sites": [["Mn", "1a", 0, 0, 0], ["C", "2i", 0.1194, 0.5201, 0.7584], ["C", "2i", 0.2135, 0.5237, 0.5063], ["C", "2i", 0.2849, 0.0068, 0.3707], ["C", "2i", 0.355, 0.4279, 0.406], ["C", "2i", 0.4171, 0.2587, 0.6905], ["C", "2i", 0.4863, 0.7426, 0.5517], ["O", "2i", 0.0708, 0.0835, 0.7735], ["O", "2i", 0.0674, 0.675, 0.4792], ["O", "2i", 0.2152, 0.7072, 0.011], ["O", "2i", 0.2225, 0.095, 0.0437], ["O", "2i", 0.4464, 0.1871, 0.8174], ["N", "2i", 0.2563, 0.4294, 0.6475], ["N", "2i", 0.3686, 0.4718, 0.2621], ["N", "2i", 0.3796, 0.8006, 0.667], ["N", "2i", 0.4555, 0.8288, 0.4123], ["N", "2i", 0.4732, 0.6658, 0.7786], ["H", "2i", 0.0016, 0.1857, 0.6953], ["H", "2i", -0.0043, 0.4783, 0.7708], ["H", "2i", 0.0708, 0.6792, 0.727], ["H", "2i", 0.1799, 0.9851, 0.7273], ["H", "2i", 0.1796, 0.9711, 0.3284], ["H", "2i", 0.1913, 0.4726, 0.8578], ["H", "2i", 0.221, 0.0716, 0.464], ["H", "2i", 0.2662, 0.6311, 0.1044], ["H", "2i", 0.2826, 0.1453, 0.9567], ["H", "2i", 0.3244, 0.6816, 0.9399], ["H", "2i", 0.3311, 0.9925, 0.096], ["H", "2i", 0.3262, 0.1104, 0.2898]], "relaxed_in": "r²SCAN+rVV10", "starting_structure": "a measured one from the Crystallography Open Database"}, "values": {"gap_slope_with_pressure_meV_per_GPa": -207, "gap_slope_with_log_volume_eV": 3.33, "least_direct_gap_slope_with_log_volume_eV": 3.3, "log_moment_slope_with_log_volume": 0.0, "hydrostatic_bulk_modulus_GPa": 16.1}, "ground_state": {"method": "r²SCAN+rVV10", "program": "dft", "energy_above_hull_meV_per_atom": 164, "band_gap_eV": 1.97, "magnetic_order": "ferromagnetic", "kind_of_order_is_decided_in_this_method": false}, "notes_on_the_results": {"notes": ["With 2% less and more volume (steps of 0.02 in ln V), and the shape and atoms relaxed, in the same magnetic order, the pressure changes by +0.35 and −0.29 GPa, which is a bulk modulus of 16.1 GPa. Each 1% of volume changes a by 0.27%, b by 0.75% and c by 0.26%, and the angles too.", "The r²SCAN+rVV10 gap changes by −66 meV when squeezed and by +67 meV when stretched, so dE/d ln V is 3.33 eV and dE/dP is −207.5 meV per GPa.", "The least direct gap changes by −66 meV when squeezed and by +66 meV when stretched, so its dE/d ln V is 3.30 eV and its dE/dP is −205.5 meV per GPa.", "The integral of the spin density's size, which is 0.09 μB per atom, changes by 0.00% when squeezed and by 0.00% when stretched, so d ln m/d ln V is 0.00. The net moment doesn't change.", "The remaining notes are on the crystal's structure and ground state.", "Its volume ends 8% smaller and its cell's b ends 7% shorter than in the measured structure from which it began. The calculation leaves out thermal and zero-point expansion.", "The magnetic order is undecided, since the lowest states are too close to rank with confidence. The spins lie 7.6 Å or more apart and hardly couple, so they would be paramagnetic at all but the lowest temperatures."]}, "run_times": {"this_property": ["r²SCAN+rVV10 relaxation in a fixed cell, 11 runs (57 atoms, 80 k-points, spin-polarised): from 72 s (1 step) to 6.2 min (10 steps) on 16 vCPUs (Intel Xeon), summing to 40 min.", "r²SCAN+rVV10 single point with band energies, 3 runs (57 atoms, 80 k-points, bands at 52 k-points, spin-polarised): 59 to 85 s each on 16 vCPUs (Intel Xeon), summing to 3.6 min.", "Together these used 12 vCPU-hours."]}}